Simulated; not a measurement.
{"formula": "Ca2CuZn2P3", "space_group": "P6_3/mmc", "property": "Seebeck coefficient against doping and temperature", "of": {"carriers": "electrons"}, "method": {"name": "Boltzmann equation at a constant relaxation time, on r²SCAN's bands with spin–orbit coupling", "program": "The DFT code and BoltzTraP2 26.3.1", "known_error": "In our tests on 18 doped crystals with gaps under 1 eV in r²SCAN, it missed 76 measured coefficients by 24 μV/K in the median, and nine in ten by under 100. Our checks add no k-points between the lines that a note describes, so a value can occasionally be off by several times what they show, above all where many bands cross near an edge, as in a supercell."}, "notes": ["The undoped values hang on the gap, and the coefficient above all on the assumption that electrons and holes have the same relaxation time. At 300 K they hold only for a perfect crystal, since a real one's defects can outnumber so few carriers.", "Each mass is that of one parabolic band with as many electrons and the same conductivity or Seebeck coefficient. Those are of the electrons alone, and count the undoped crystal's own among them.", "The values without an axis are for grains of all orientations side by side.", "While one sign of carrier conducts, the coefficient depends on how the relaxation time changes with energy, and not on its length. The second set of values has scattering in proportion to the density of states, which in doped crystals missed measurements by more, nearly always falling short, and sometimes had the wrong sign.", "Doping only moves the Fermi level in the static crystal's bands, which is crude at 10²¹ per cm³. Phonon drag and polarons are left out, and whether the crystal can be so doped or so heated isn't calculated."], "caution": "Some of these results are doubtful; see the notes after them.", "structure": {"cell": {"a": 4.015, "c": 21.465}, "sites": [["Ca", "4e", 0, 0, 0.1586], ["Cu", "2c", "1/3", "2/3", 0.25], ["Zn", "4f", "1/3", "2/3", 0.5424], ["P", "2d", "1/3", "2/3", 0.75], ["P", "4f", "1/3", "2/3", 0.0749]], "relaxed_in": "r²SCAN", "starting_structure": "a measured one from the Crystallography Open Database"}, "values": {"net_doping_per_cm3": [1e+18, 1e+19, 1e+20, 1e+21], "seebeck_coefficient_microvolt_per_K": {"300 K": [-566, -370, -192, -65], "600 K": [-120, -444, -284, -118], "900 K": [15, -126, -321, -158]}, "seebeck_coefficient_with_scattering_by_density_of_states_microvolt_per_K": {"300 K": [-485, -291, -122, -30], "600 K": [239, -285, -209, -64], "900 K": [249, 192, -197, -101]}, "seebeck_coefficient_by_axis_microvolt_per_K": {"a": {"300 K": [-588, -392, -210, -70], "600 K": [-8, -445, -300, -127], "900 K": [83, -57, -329, -169]}, "c": {"300 K": [-540, -344, -166, null], "600 K": [-526, -441, -254, null], "900 K": [null, null, null, null]}}, "conductivity_over_relaxation_time_1e18_per_ohm_m_s": {"300 K": [0.052, 0.52, 5.2, 48], "600 K": [0.17, 0.52, 4.9, 44], "900 K": [1.3, 1.3, 4.6, 40]}, "conductivity_over_relaxation_time_by_axis_1e18_per_ohm_m_s": {"a": {"300 K": [0.043, 0.43, 4.6, 51], "600 K": [0.2, 0.51, 4.8, 48], "900 K": [1.6, 1.6, 4.8, 45]}, "c": {"300 K": [0.071, 0.7, 6.4, null], "600 K": [0.11, 0.53, 5.0, null], "900 K": [null, null, null, null]}}, "undoped_seebeck_coefficient_microvolt_per_K": {"300 K": 121, "600 K": 48, "900 K": 31}, "undoped_seebeck_coefficient_with_scattering_by_density_of_states_microvolt_per_K": {"300 K": 540, "600 K": 316, "900 K": 253}, "undoped_seebeck_coefficient_by_axis_microvolt_per_K": {"a": {"300 K": 349, "600 K": 153, "900 K": 98}, "c": {"300 K": -737, "600 K": -505, "900 K": null}}, "undoped_conductivity_over_relaxation_time_1e18_per_ohm_m_s": {"300 K": 0.00092, "600 K": 0.17, "900 K": 1.3}, "undoped_conductivity_over_relaxation_time_by_axis_1e18_per_ohm_m_s": {"a": {"300 K": 0.0011, "600 K": 0.22, "900 K": 1.7}, "c": {"300 K": 0.00058, "600 K": 0.083, "900 K": null}}, "undoped_carriers_of_each_sign_per_cm3": {"300 K": 7100000000000000.0, "600 K": 1.4e+18, "900 K": 1.1e+19}, "fermi_level_above_the_conduction_band_bottom_eV": {"300 K": [-0.1, -0.04, 0.04, 0.18], "600 K": [-0.23, -0.14, -0.02, 0.16], "900 K": [-0.26, -0.23, -0.09, 0.13]}, "conductivity_mass_in_electron_masses": {"300 K": [0.54, 0.54, 0.54, 0.59], "600 K": [0.57, 0.57, 0.58, 0.64], "900 K": [0.63, 0.63, 0.64, 0.7]}, "seebeck_mass_in_electron_masses": {"300 K": [1.8, 1.8, 1.9, 2.2], "600 K": [2.0, 2.1, 2.1, 2.2], "900 K": [2.1, 2.1, 2.1, 2.2]}, "highest_power_factor_over_relaxation_time_1e10_W_per_m_K2_s": {"300 K": 23, "600 K": 62, "900 K": 100}, "doping_at_that_power_factor_per_cm3": {"300 K": 4e+20, "600 K": 7e+20, "900 K": 1e+21}, "seebeck_coefficient_at_that_power_factor_microvolt_per_K": {"300 K": -114, "600 K": -142, "900 K": -158}, "gap_of_these_bands_eV": 0.41}, "ground_state": {"method": "r²SCAN", "program": "dft", "energy_above_hull_meV_per_atom": 0, "magnetic_order": "none"}, "notes_on_the_results": {"notes": ["The undoped crystal's own electrons and holes change the coefficient by 10 μV/K or more up to 10¹⁹ per cm³ at 600 K and up to 10²⁰ at 900 K, and the second set's often at heavier doping and lower temperature too. Those values, of which some even have their sign reversed, hang on the gap, and on giving electrons and holes the same relaxation time. r²SCAN usually makes a gap too narrow. HSE06 gives these bands a gap of 0.88 eV.", "The bands have a gap of 0.41 eV, against a gap of 0.43 eV without spin–orbit coupling.", "The sums count the calculated bands' states within 1.2 eV of the band edges, with BoltzTraP2's limit on the Fermi function's argument (fd._FD_XMAX) set to 60. For the second set, our script finds the mean squared velocity at each energy in bins of 0.005 meV, on up to eight randomly shifted k-meshes.", "BoltzTraP2 interpolated the bands from 355 k-points that symmetry leaves distinct, and misses further points near the edges by about 3 meV. The crystal's lattice planes lie up to 21.5 Å apart, so each k-point near a band edge was put on a line of 16 across the zone, at right angles to those planes. As a check, the sums were repeated with lines of half as many, and with a Fourier series that is smoother from one line to the next, each time with other random shifts. That changes the given tables of Seebeck coefficients and conductivities by 5% or less, with a coefficient's size taken as at least 86 μV/K and at most 500. Any that it changes by over 5%, or doesn't give, is null, as is an axis's coefficient wherever its conductivity is. So is any mass or power factor that rests on one, or itself changes by over 10%, or whose best doping isn't settled.", "The highest power factor is sought among the dopings of 10¹⁷ to 10²¹ per cm³ that give the coefficient the carriers' own sign, and leave the Fermi level within 0.5 eV of the gap. At 900 K it is still rising at one of those limits.", "The remaining notes are on the crystal's structure and ground state.", "In r²SCAN, a gap as narrow as this crystal's is often half the real one, or less."]}, "run_times": {"this_property": ["r²SCAN+SOC single point with band energies, 4 runs (16 atoms, 98 k-points): from 22 s (bands at 24 k-points) to 3.3 min (bands at 226 k-points) on 16 vCPUs, summing to 5.7 min.", "BoltzTraP2, band interpolation and Boltzmann transport, 3 runs (16 atoms, 13 bands): from 7 s (199 irreducible k-points) to 33 s (355 irreducible k-points) on 4 vCPUs (AMD EPYC), summing to 69 s.", "Together these used 96 vCPU-minutes."]}}